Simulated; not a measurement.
{"formula": "Ga3AsTeSe2", "space_group": "Cm", "property": "refractive index and optical absorption", "method": {"name": "r²SCAN+rVV10 by independent particles, moved to HSE06's gap, without excitons, local fields, phonons or spin–orbit coupling", "program": "dft", "known_error": "In our tests on 54 crystals with direct gaps over 1.2 eV, it missed the refractive index measured below the gap by 3% on average, while Abbe numbers were about a quarter too high, and absorption near the edge was often only half the measured."}, "caution": "Some of these results are doubtful; see the notes after them.", "values": {"refractive_index_at_long_wavelengths": 2.94, "electronic_permittivity": 8.65, "refractive_index_at_589_nm": 3.31, "refractive_index_at_589_nm_by_polarisation": {"at 25° from a": 3.29, "at 16° from c": 3.3, "along b": 3.34}, "birefringence_at_long_wavelengths": 0.036, "birefringence_at_589_nm": 0.053, "abbe_number": null, "onset_of_direct_absorption_at_1_per_μm_eV": 1.66, "onset_above_band_gap_eV": 0.73, "onset_of_direct_absorption_at_10_per_μm_eV": 2.63, "direct_absorption_at_589_nm_per_μm": 2.5, "efficiency_of_an_ideal_solar_cell_0.5_μm_thick_by_direct_absorption_percent": 17.9}, "structure": {"cell": {"a": 13.237, "b": 3.976, "c": 6.844, "beta": 98.49}, "sites": [["Ga", "2a", 0, 0, 0], ["Ga", "2a", 0.2351, 0, 0.7787], ["Ga", "2a", 0.4878, 0, 0.5057], ["As", "2a", 0.4241, 0, 0.8233], ["Te", "2a", 0.6863, 0, 0.53], ["Se", "2a", 0.1786, 0, 0.0853], ["Se", "2a", 0.9208, 0, 0.3093]], "relaxed_in": "r²SCAN+rVV10", "starting_structure": "a calculated one, made by putting other elements into a structure from the Materials Project or the Crystallography Open Database and relaxing it with the learned potential PET-OMat"}, "ground_state": {"method": "r²SCAN+rVV10", "program": "dft", "energy_above_hull_meV_per_atom": 27, "magnetic_order": "none"}, "notes_on_the_results": {"notes": ["Every transition is moved up by 0.47 eV, which makes the least direct gap 0.92 eV, as in HSE06. That is also its band gap.", "The transition across r²SCAN+rVV10's least direct gap, at Γ, is weak: its Kane energy 2|p|²/m is 0.54 eV, as a mean over polarisations. The first transition at that point whose mean Kane energy is 1 eV or more lies 0.52 eV higher.", "Direct absorption that is under 1 per μm, but can still matter in a thick piece, begins at the least direct gap of 0.92 eV.", "Some polarisation reaches 1 per μm at 1.48 eV, and at 1.78 eV all of them do, a spread of 0.30 eV. The first polarisation lies perpendicular to the ab plane and the last along b, 90° apart.", "Up to 8 eV, the mean ε₂, smoothed, has a peak of 15 at 5.1 eV.", "Light of 589 nm lies above the direct gap, so the index there is the real part of a complex one, which we haven't tested and which can change fast with the wavelength. The mean index rises by 0.3014 from 656 to 486 nm, for an Abbe number of 7.7, which doesn't count, since the crystal absorbs at or near those wavelengths.", "Sunlight (AM1.5G) offers 52.0 mA/cm² above the band gap of 0.92 eV, of which a film 500 nm thick on a mirror, with no reflection at its front, absorbs 31.3. With only the radiative loss of a perfect absorber with that gap, a film's efficiency would be 17.9%. That is as uncertain as the absorption near the edge.", "The shift exceeds the gap that it corrects, so the strength of the absorption near the edge is uncertain. If p, d or f levels of Te form a band edge, spin–orbit coupling mixes them, which can brighten a weak or forbidden transition, though not one that parity forbids, and can shrink the spread between polarisations.", "Spin–orbit coupling, which is left out, narrows the least direct gap by 0.08 eV, and may move the onsets by as much.", "The onsets share the error of HSE06's gap. In our tests on 27 semiconductors to which it gave under 1 eV, HSE06 missed the measured gap by 0.2 eV on average.", "The remaining notes are on the crystal's structure and ground state.", "In r²SCAN+rVV10, a gap as narrow as this crystal's is often half the real one, or less."]}, "run_times": {"this_property": ["HSE06 single point with band energies (7 atoms, 80 k-points, bands at 1 k-point): 27 s on 16 vCPUs (AMD EPYC).", "r²SCAN+rVV10 single point with independent-particle optics, 2 runs (7 atoms, 200 k-points): 42 s (1 k-point for the optics, 10 empty bands) and 7.7 min (33 empty bands) on 4 vCPUs (AMD EPYC).", "Together these used 41 vCPU-minutes."]}}